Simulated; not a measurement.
{"formula": "Mg4B2S6O25", "space_group": "P-3", "property": "effective masses", "method": {"name": "r²SCAN without spin–orbit coupling or phonons, as the bare bands' conductivity masses, averaged over each edge's carriers at 300 K", "program": "The DFT code and BoltzTraP2 26.3.1", "known_error": "We have no test on bands as narrow as its holes', whose masses depend strongly on the functional, and whose real carriers often hop as small polarons, while in our tests the electrons' masses of 12 semiconductors were 8% off HSE06's."}, "notes": ["A carrier's mass is the harmonic mean over directions.", "The distance to the next band is the least at one k-point, among the states within 0.1 eV of the edge.", "Values are capped at 50 mₑ. A heavier mass is only rough, and the interpolation's noise can make it far too light.", "The remaining notes are on the crystal's structure and ground state.", "The gap in r²SCAN is typically 20 to 30% too narrow, by our tests."], "structure": {"cell": {"a": 8.022, "c": 7.511}, "sites": [["Mg", "2d", "1/3", "2/3", 0.0464], ["Mg", "2d", "1/3", "2/3", 0.4469], ["B", "2c", 0, 0, 0.1798], ["S", "6g", 0.0405, 0.3529, 0.7481], ["O", "1a", 0, 0, 0], ["O", "6g", 0.0553, 0.864, 0.2622], ["O", "6g", 0.1224, 0.6089, 0.2468], ["O", "6g", 0.1561, 0.4235, 0.9092], ["O", "6g", 0.1523, 0.4325, 0.5869]], "relaxed_in": "r²SCAN", "starting_structure": "a calculated one from the Open Quantum Materials Database"}, "values": {"electron_mass_mₑ": 0.55, "electron_density_of_states_mass_mₑ": 0.54, "effective_density_of_conduction_states_at_300_K_per_cm3": 1e+19, "conduction_bottom_at": "Γ", "distance_to_the_next_conduction_band_eV": 1.78, "hole_mass_mₑ": 20, "hole_masses_by_direction_mₑ": {"in the ab plane": 14, "along c": "over 50"}, "hole_density_of_states_mass_mₑ": 24, "effective_density_of_valence_states_at_300_K_per_cm3": 2.9e+21, "valence_top_at": "Γ", "distance_to_the_next_valence_band_eV": 0.0}, "ground_state": {"method": "r²SCAN", "program": "dft", "energy_above_hull_meV_per_atom": 0, "magnetic_order": "none"}, "notes_on_the_results": {"notes": ["Holes, whose edge lies at Γ: 14.3 mₑ in the ab plane and 120 along c, with a harmonic mean of 20.3. Their density-of-states mass, with all bands and valleys, is 23.9 mₑ. Two bands meet at the edge."]}, "run_times": {"this_property": ["r²SCAN single point with band energies, 5 runs (37 atoms, 3×3×3 k-mesh): from 9 s (bands at 28 k-points) to 40 s (bands at 320 k-points) on 16 vCPUs (AMD EPYC), summing to 2.1 min.", "r²SCAN single point with band energies (37 atoms, 3×3×3 k-mesh, bands at 1 k-point): 13 s on 4 vCPUs (AMD EPYC).", "BoltzTraP2, band interpolation and Boltzmann transport (37 atoms, 7 bands, 121 irreducible k-points): 7 s on 4 vCPUs (Intel Xeon).", "Together these used 35 vCPU-minutes."]}}